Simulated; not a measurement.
{"formula": "Nd4FeOS6", "space_group": "P6_3mc", "property": "refractive index and optical absorption", "method": {"name": "r²SCAN by independent particles, moved to HSE06's gap, without excitons, local fields, phonons or spin–orbit coupling", "program": "our DFT code", "known_error": "We have no test on magnets or with 4f electrons held in the core, and in our tests on 54 other crystals with direct gaps over 1.2 eV, it missed the refractive index measured below the gap by 3% on average."}, "notes": ["The onsets share the error of HSE06's gap. In our tests on 44 magnetic insulators of 3d metals, HSE06 missed the measured gap, mostly an edge of absorption, by 0.7 eV on average, and was usually too wide.", "The remaining notes are on the crystal's structure and ground state.", "Nd is calculated as trivalent, with its 4f electrons held in the core, so their moment and levels are left out. Its PAW file is pslibrary's, regenerated with an added f projector that was set by agreement with VASP.", "r²SCAN can choose the wrong magnetic order, or give one to a crystal that really has none."], "caution": "Some of these results are doubtful; see the notes after them.", "structure": {"cell": {"a": 9.341, "c": 6.719}, "sites": [["Nd", "2b", "1/3", "2/3", 0], ["Nd", "6c", 0.1976, 0.8024, 0.4689], ["Fe", "2a", 0, 0, 0.292], ["O", "2b", "1/3", "2/3", 0.3448], ["S", "6c", 0.1215, 0.8785, 0.0727], ["S", "6c", 0.4691, 0.5309, 0.7478]], "relaxed_in": "r²SCAN", "starting_structure": "a calculated one from the Materials Project"}, "values": {"refractive_index_at_long_wavelengths": 2.44, "electronic_permittivity": 5.95, "refractive_index_at_589_nm": 2.57, "refractive_index_at_589_nm_by_polarisation": {"across c": 2.5, "along c": 2.7}, "birefringence_at_long_wavelengths": 0.109, "birefringence_at_589_nm": 0.212, "abbe_number": null, "onset_of_direct_absorption_at_1_per_μm_eV": 2.69, "onset_above_band_gap_eV": 0.1, "onset_of_direct_absorption_at_10_per_μm_eV": 2.74, "direct_absorption_at_589_nm_per_μm": 0, "efficiency_of_an_ideal_solar_cell_0.5_μm_thick_by_direct_absorption_percent": 6.5}, "ground_state": {"method": "r²SCAN", "program": "our DFT code", "energy_above_hull_meV_per_atom": 37, "magnetic_order_without_4f_moments": "ferromagnetic", "kind_of_order_is_decided_in_this_method": false}, "notes_on_the_results": {"notes": ["Every transition is moved up by 1.88 eV, which makes the least direct gap 2.68 eV, as in HSE06. The band gap in HSE06 is 2.59 eV, and without a phonon or the flip of a spin nothing is absorbed between the two.", "The transition across r²SCAN's least direct gap, at M, is forbidden or nearly so: its Kane energy 2|p|²/m is under 0.01 eV. The first transition at that point whose mean Kane energy is 1 eV or more lies 2.41 eV higher. But absorption is strong just above that gap, so the transition across the least direct gap doesn't describe the edge.", "The polarisations' onsets lie close together: their spread, from where one reaches 1 per μm to where all do, is 0.06 eV.", "Up to 10 eV, the mean ε₂, smoothed, has peaks of 2.3 at 2.8 eV and 11 at 6.9 eV.", "The mean index rises by 0.1852 from 656 to 486 nm, for an Abbe number of 8.5, which doesn't count, since the crystal absorbs at or near those wavelengths.", "Sunlight (AM1.5G) offers 5.1 mA/cm² above the band gap of 2.59 eV, of which a film 500 nm thick on a mirror, with no reflection at its front, absorbs 3.1 by direct transitions. With only the radiative loss of a perfect absorber with that gap, a film's efficiency would be 6.5%. That is as uncertain as the absorption near the edge.", "The shift exceeds the gap that it corrects, so the strength of the absorption near the edge is uncertain. Where that absorption is strong, the index is uncertain too, even at long wavelengths. In a magnet one shift for all transitions is crude, and those within an ion's own shell, which colour many such crystals, are missing. Its magnetic order, with its orbitals, has less symmetry than the given structure, and so adds to any difference between polarisations. Domains, or warmth, would average that part out. The 4f electrons of Nd are held in the core, so every transition from or to them is missing, and the real crystal can absorb light below these onsets.", "The order of its spins splits polarisations that the given structure makes alike, so the spread of the onsets is unsure, and the birefringence may owe something to that order.", "The remaining notes are on the crystal's structure and ground state.", "The magnetic order is undecided, since an order that lay near or below parallel spins in rougher runs has no final run on this structure.", "A distortion to a lower symmetry strains the crystal by up to 0.8% and shifts atoms by up to 0.09 Å, which is averaged out in the structure that is given.", "Without a U, the gap in r²SCAN of a compound with moments on an open d shell can be several times too narrow."]}, "run_times": {"this_property": ["Our DFT code, HSE06 single point with band energies (24 atoms, 18 k-points, bands at 7 k-points, spin-polarised): 26 min on 16 vCPUs (AMD EPYC).", "Our DFT code, r²SCAN single point with independent-particle optics, 2 runs (24 atoms, 80 k-points, spin-polarised): 2.2 min (1 k-point for the optics, 84 empty bands) and 57 min (146 empty bands) on 16 vCPUs (AMD EPYC).", "Together these used 23 vCPU-hours."]}}